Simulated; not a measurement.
{"material": "amorphous Si₈₈Al₁₂ oxynitride with 85% N", "family": "silicate glasses and oxynitrides", "design": {"base": "Si", "second": "Al", "second_percent": 12, "third": null, "third_percent": 0, "fourth": null, "fourth_percent": 0, "nitrogen": 85}, "nominal_atomic_percent": {"Al": 5.08, "N": 49.0, "O": 8.65, "Si": 37.27}, "method": "One cell of this glass, which learned potentials quenched from the melt and DFT then relaxed. One cell's values scatter about the glass's. Springs kept the hot anions from pairing. So fast a quench leaves more disorder than a real glass has, and the composition may really crystallise or unmix. VASP then calculated the cells in r²SCAN+rVV10 at one k-point, without spin. A cell counts as relaxed if no force is over 0.15 eV/Å. A learned potential proposes how the ions follow a strain or a field, and directions in which it slides are pinned. That can leave one cell's modulus a fifth too high. The moduli are Voigt's averages, an upper bound. Neighbours are counted within 1.32 times the cation's usual distance to its three nearest anions, and their means are over the cations. The mean bond length averages each kind of bond's median. The formation energy is from the elements' crystals and molecules, whose runs had their own cutoff and k-meshes, with no correction. The electrons' responses are plain r²SCAN's. The spectrum is of independent electrons on a finer mesh, with the empty bands raised by HSE06's shift. Tauc's line is fitted where α is 30,000 to 200,000 per cm, and no gap is given where it ends well below the cells' lowest transitions. The index is at 633 nm, from ε∞ in a finite field, with that spectrum's dispersion.", "check_against_measurements": {"summary": "Against measurements on dense films and bulk glasses of oxides and oxynitrides, this method's mean error, and its root-mean-square error in a change, were: density 1% low and 5% (45 cases); Young's modulus 18% low and 21% (29 cases); index 1% high and 3% (34 cases); dielectric constant κ 3% low and 37% (76 cases); Tauc gap 13% low and 23% (31 cases, and 1 with no value). Over amorphous materials of all sorts, they were 1% high and 2% for 50 bond lengths, and 1% high and 13% for 53 coordination numbers. No formation energy or thermal conductivity was compared.", "properties": {"density": {"bar": "met", "least_change_taken_as_resolved": "12%"}, "Young's modulus": {"bar": "missed, with an error in a change of 21% (23% among films), against a bar of 11% and 64% for predicting no change", "least_change_taken_as_resolved": "26%"}, "refractive index": {"bar": "missed, with an error in a change of 4.1% among films, against a bar of 3.5% and 19% for predicting no change", "least_change_taken_as_resolved": "7%"}, "dielectric constant κ": {"bar": "missed, with an error in a change of 37% (45% among films), against a bar of 15% and 90% for predicting no change", "least_change_taken_as_resolved": "45%"}, "Tauc gap": {"bar": "missed, with an error in a change of 23%, against a bar of 9% and 39% for predicting no change", "least_change_taken_as_resolved": "26%"}, "mean bond length": {"bar": "missed, with an error in a change of 2.7% among films, against a bar of 2% and 22% for predicting no change", "least_change_taken_as_resolved": "4%"}, "mean coordination number": {"bar": "missed, with an error in a change of 13% (15% among films), against a bar of 10% and 69% for predicting no change", "least_change_taken_as_resolved": "17%"}}}, "atoms_in_the_cell": {"Al": 5, "N": 49, "O": 8, "Si": 37}, "density_g_per_cm3": 3.063, "youngs_modulus_gpa": 243.874, "mean_coordination": 4.0, "mean_bond_length_angstrom": 1.738, "formation_energy_ev_per_atom": -1.345, "static_dielectric_constant": 8.614, "refractive_index": 1.993, "tauc_gap_ev": 4.689, "bulk_modulus_gpa": 172.376, "shear_modulus_gpa": 96.454, "electronic_dielectric_constant": 3.867, "hse06_gap_between_levels_at_gamma_ev": 4.252, "failures": [], "structure_from_the_learned_potential": {"cubic_cell_side_angstrom": 10.256, "positions_angstrom": {"Al": [[3.285, 3.994, 9.029], [2.799, 0.844, 8.226], [3.693, 4.304, 4.549], [9.179, 3.078, 4.882], [2.123, 7.015, 6.386]], "N": [[6.959, 6.294, 8.122], [9.487, 9.939, 2.389], [2.174, 0.8, 4.056], [7.313, 3.839, 7.255], [1.543, 5.841, 2.429], [4.842, 4.497, 8.162], [3.834, 9.593, 8.259], [3.189, 1.969, 6.814], [5.865, 1.614, 7.249], [2.439, 8.776, 5.999], [8.847, 0.279, 7.664], [5.669, 7.819, 4.276], [4.899, 7.333, 9.452], [5.516, 4.923, 4.964], [1.842, 8.291, 3.408], [6.545, 9.139, 8.079], [0.648, 6.513, 5.294], [6.504, 3.113, 2.209], [9.534, 5.379, 7.603], [8.966, 2.318, 1.064], [7.386, 2.738, 4.795], [0.445, 6.153, 10.113], [6.1, 2.564, 9.864], [6.687, 5.789, 2.568], [4.129, 9.69, 2.646], [10.205, 2.561, 3.498], [7.395, 10.025, 5.624], [9.322, 4.705, 2.06], [4.724, 2.086, 4.342], [0.301, 2.263, 6.046], [0.045, 9.834, 5.416], [3.286, 5.189, 0.213], [3.724, 1.783, 1.7], [4.622, 7.202, 6.789], [3.163, 6.172, 4.85], [4.774, 10.009, 5.64], [6.424, 0.374, 3.206], [2.128, 3.573, 5.009], [8.611, 7.692, 6.46], [5.318, 10.224, 0.24], [4.322, 7.195, 1.96], [1.719, 4.072, 8.035], [9.201, 7.055, 2.272], [6.833, 8.462, 1.811], [1.753, 6.827, 8.148], [8.477, 5.14, 4.897], [3.251, 2.079, 9.601], [3.97, 4.443, 2.741], [1.488, 3.414, 1.346]], "O": [[0.612, 9.036, 9.471], [1.11, 0.668, 7.935], [8.722, 0.139, 10.184], [8.26, 8.32, 4.048], [7.952, 4.335, 9.85], [1.017, 0.926, 0.802], [2.532, 7.915, 0.534], [8.69, 8.049, 9.086]], "Si": [[5.254, 6.221, 8.129], [3.867, 6.756, 0.374], [1.864, 3.085, 6.644], [7.65, 7.805, 7.88], [1.702, 6.613, 3.945], [5.741, 9.784, 1.85], [5.628, 4.478, 2.77], [2.241, 1.981, 0.818], [9.42, 6.224, 6.033], [10.092, 3.234, 1.974], [5.907, 7.308, 2.63], [3.701, 1.025, 3.259], [8.373, 5.711, 3.039], [7.011, 4.225, 5.561], [0.048, 6.017, 1.504], [0.765, 5.444, 8.489], [4.814, 6.619, 5.177], [6.395, 2.034, 3.615], [8.023, 4.972, 8.326], [1.304, 7.595, 9.59], [3.107, 8.394, 2.282], [1.61, 9.487, 4.69], [9.617, 0.711, 1.151], [8.775, 9.032, 5.395], [8.541, 8.63, 2.463], [6.087, 9.522, 4.642], [9.359, 9.524, 9.039], [5.983, 3.128, 8.142], [3.953, 8.915, 6.694], [1.262, 2.207, 4.452], [5.185, 9.09, 9.155], [4.725, 1.616, 0.235], [7.459, 3.073, 0.616], [0.01, 0.694, 6.772], [7.111, 0.294, 7.219], [4.601, 1.432, 6.03], [2.62, 4.693, 1.723]]}}, "structure_relaxed_by_dft": {"cubic_cell_side_angstrom": 10.254, "positions_angstrom": {"Al": [[3.276, 3.997, 9.034], [2.799, 0.848, 8.234], [3.689, 4.306, 4.552], [9.175, 3.088, 4.87], [2.13, 7.012, 6.369]], "N": [[6.953, 6.297, 8.116], [9.487, 9.933, 2.395], [2.176, 0.797, 4.062], [7.303, 3.847, 7.26], [1.539, 5.84, 2.424], [4.831, 4.501, 8.162], [3.834, 9.6, 8.263], [3.19, 1.969, 6.822], [5.874, 1.62, 7.249], [2.439, 8.776, 5.988], [8.85, 0.278, 7.659], [5.662, 7.814, 4.278], [4.897, 7.338, 9.457], [5.508, 4.927, 4.966], [1.838, 8.289, 3.401], [6.545, 9.14, 8.079], [0.644, 6.514, 5.285], [6.499, 3.108, 2.216], [9.528, 5.378, 7.592], [8.97, 2.315, 1.051], [7.388, 2.734, 4.802], [0.452, 6.147, 10.105], [6.096, 2.58, 9.872], [6.687, 5.785, 2.57], [4.129, 9.687, 2.641], [10.197, 2.551, 3.491], [7.389, 10.015, 5.624], [9.329, 4.699, 2.067], [4.726, 2.09, 4.352], [0.297, 2.266, 6.041], [0.04, 9.83, 5.411], [3.295, 5.179, 0.22], [3.722, 1.784, 1.712], [4.612, 7.21, 6.795], [3.156, 6.174, 4.855], [4.767, 10.013, 5.638], [6.412, 0.373, 3.214], [2.131, 3.566, 5.011], [8.605, 7.689, 6.453], [5.315, 10.233, 0.243], [4.32, 7.196, 1.964], [1.703, 4.05, 8.045], [9.192, 7.052, 2.254], [6.833, 8.463, 1.808], [1.758, 6.81, 8.131], [8.475, 5.131, 4.891], [3.253, 2.09, 9.605], [3.968, 4.444, 2.743], [1.491, 3.412, 1.35]], "O": [[0.625, 9.031, 9.462], [1.116, 0.656, 7.92], [8.719, 0.132, 10.184], [8.253, 8.31, 4.039], [7.964, 4.341, 9.85], [1.021, 0.923, 0.805], [2.533, 7.902, 0.521], [8.7, 8.047, 9.081]], "Si": [[5.25, 6.226, 8.13], [3.873, 6.749, 0.38], [1.86, 3.078, 6.643], [7.652, 7.804, 7.88], [1.697, 6.612, 3.935], [5.742, 9.787, 1.851], [5.623, 4.478, 2.766], [2.244, 1.981, 0.825], [9.416, 6.221, 6.025], [10.095, 3.228, 1.968], [5.909, 7.306, 2.629], [3.708, 1.019, 3.272], [8.372, 5.709, 3.034], [7.002, 4.221, 5.569], [0.046, 6.011, 1.499], [0.759, 5.434, 8.48], [4.808, 6.619, 5.185], [6.396, 2.029, 3.629], [8.02, 4.978, 8.326], [1.309, 7.586, 9.573], [3.108, 8.392, 2.283], [1.605, 9.482, 4.68], [9.615, 0.706, 1.152], [8.767, 9.026, 5.385], [8.537, 8.624, 2.451], [6.081, 9.513, 4.644], [9.367, 9.526, 9.032], [5.978, 3.135, 8.147], [3.945, 8.923, 6.695], [1.256, 2.205, 4.446], [5.188, 9.093, 9.155], [4.729, 1.63, 0.247], [7.464, 3.081, 0.621], [0.009, 0.692, 6.763], [7.111, 0.297, 7.219], [4.602, 1.437, 6.035], [2.62, 4.69, 1.727]]}}, "run_times": ["melt and quench on the learned potential PET-MAD-S 1.6 (with VASP's single points, to correct its pressure), 6 runs (97 to 99 atoms): 3,211 to 5,155 s each on 4 vCPUs (AMD EPYC, Intel Xeon).", "r²SCAN+rVV10 relaxation in VASP, 6 runs (97 to 99 atoms): 229 to 474 s each on 16 vCPUs (AMD EPYC, Intel Xeon).", "r²SCAN response to a field in VASP, 4 runs (97 to 99 atoms): 628 to 1,047 s each on 16 vCPUs (AMD EPYC).", "r²SCAN+rVV10 force constants in VASP, 4 runs (97 to 99 atoms): 467 to 912 s each on 16 vCPUs (AMD EPYC, Intel Xeon).", "r²SCAN+rVV10 elastic constants in VASP, 6 runs (97 to 99 atoms): 535 to 851 s each on 16 vCPUs (AMD EPYC, Intel Xeon).", "HSE06 levels in VASP, 4 runs (97 to 99 atoms): 86 to 167 s each on 16 vCPUs (AMD EPYC, Intel Xeon).", "r²SCAN optical spectrum in VASP, 4 runs (97 to 99 atoms): 332 to 501 s each on 16 vCPUs (AMD EPYC)."]}